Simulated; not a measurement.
{"conductor": "IrAl (CsCl type)", "grain_boundary": "asymmetric 52.2° boundary (3 -4 0)/(2 -11 10) (Σ75)", "series": ["Asymmetric high-angle grain boundaries in IrAl (CsCl type)", "The asymmetric 52.2° boundary (3 -4 0)/(2 -11 10) (Σ75) in cubic conductors"], "method_of_the_energies": "Plane-wave PAW DFT in our DFT code, at 0 K, without vibrations or spin–orbit coupling. The periodic cell has 322 atoms, and two boundaries about 17 Å apart, which an inversion makes alike. r²SCAN relaxed its atoms (to 0.015 eV/Å, on a coarser mesh, and without the program's test for saddles) and its third vector. The energies are single points on a mesh of 16 k-points in the whole zone, in a single layer along the normal, with a Gaussian smearing of 0.15 eV extrapolated to none, and with the search for lower electronic states on. Those in PBEsol and RPBE are on r²SCAN's structures, scaled evenly to each method's own bulk volume. The plane waves fade out smoothly around 570 eV in r²SCAN, 450 eV in PBEsol and 450 eV in RPBE. The boundary's energy is the excess over the perfect crystal, on the same k-points in the plane, so that much of their error cancels.", "method_of_the_resistance": "Landauer transmission at zero bias between two semi-infinite perfect crystals, from plane-wave PAW DFT in our DFT code, in r²SCAN, PBEsol, LAK (the meta-GGA of Lebeda, Aschebrock and Kümmel) and PBEsol+SOC (with spin–orbit coupling), all on one structure. The junction's potential comes from a slab of 463 atoms, with about 15 Å or more of each crystal, k-points that span 38 Å or more, a Gaussian smearing of 0.1 eV and no search for lower electronic states. Each crystal's potential comes from a bulk run of its own. The plane waves fade out smoothly around 570 eV in r²SCAN, 330 eV in PBEsol, 570 eV in LAK and 330 eV in PBEsol+SOC. The conductance per area, G, is averaged over the electrons' energies at 300 K, with the atoms at rest, and is summed over 50 inequivalent k-points in r²SCAN, on a fixed mesh of 12×8. With G₁ and G₂ the perfect crystals' ballistic conductances, the specific resistance is 1/G − (1/G₁ + 1/G₂)/2, a formula that takes the arriving electrons' directions to be randomised. 1 fΩ m² is 10⁻¹⁵ Ω m². The junction is one boundary of the periodic cell, cut midway to the next on each side, and not relaxed again. The program's second, refined self-consistent run was left out.", "structure_found_by": "Learned potentials only proposed the structures. 4 independent searches, and one more from their best, made 15,937 trials on the learned NEP89 and PET-MAD-XS, many with annealing, that varied the grains' slide and the boundary's number of atoms, and exchanged unlike atoms, at the crystal's own composition. The learned PET-MAD ranked the best, and another learned potential annealed the lowest again. r²SCAN relaxed 16 candidates, and this is the lowest that ended soundly, as the relaxation's mesh ranked them. No larger repeat was tried, and the search kept the boundary to a layer about 10 Å thick.", "tests": "These tests began from our usual meshes, which have a single layer of k-points along the normal. We tested one randomly drawn high-angle boundary in each of nine conductors, in r²SCAN. Grains about 1.7 times as thick changed the energy by at most 3%. Outside MoSi2, they changed the resistance by 4% in Cu and by under 2% in the rest. In six, 18 Å of each crystal in place of 11, and a finer sum over k-points, each changed the resistance by under 1%. MoSi2's changed by 7% with a longer slab and by 2% with a finer sum. Searches twice as long, from other seeds, changed the energy by at most 1.9% for eight boundaries in elemental metals and eight in compounds, but two of their resistances by 5 and 9%. For one boundary each in CoAl, RhAl, IrAl, NiSi and NiSi2, 22 Å of each crystal in place of 15 changed the resistance by at most 0.4%, though a crystal's potential had strayed by up to 0.5 eV. On 15 ordered grain boundaries in 11 conductors, 25 Å of each crystal in the slab changed the resistance by at most 0.5%. As a second code, SIESTA with TBtrans repeated 21 of our smaller general boundaries and faults in PBEsol, on the same structures and by the same formula. Of those, 9 had guests, and all were drawn at random. Our DFT code's whole resistance differed from SIESTA's by a median 0.9%, and by at most 19%.", "lab_check": "We found no usable measurement of the resistance of a boundary or fault in such a compound. On elemental metals' clean boundaries this method missed its lab check, as in earlier studies, since real polycrystals resisted up to several times as much. These energies haven't been compared with measurements.", "geometry": {"chosen": "At random, from the boundaries with unlike planes on the two sides that fit a small periodic cell, are turned by over 15° and lie over 10° from a symmetric one, leaving out those near Σ3 to Σ11. It stands for a general boundary, but isn't a draw from a real film's.", "lower grain": {"plane": "(3 -4 0)", "along_x": "[0 0 -1]"}, "upper grain": {"plane": "(2 -11 10)", "along_x": "[-1 -2 -2]"}, "disorientation_deg": 52.2, "that_smallest_equivalent_rotation's_axis_from_the_boundary's_normal_deg": 90, "sigma": 75, "largest_strain_of_either_grain_in_the_plane_percent": 0.0, "r²SCAN_lattice_constants_A": [2.994, 2.994, 2.994]}, "doubts": ["Some of these results are doubtful; see the notes after them."], "energy_J_m2": {"r²SCAN": 1.59, "PBEsol": 1.54, "RPBE": 1.34}, "resistance": {"r²SCAN": {"specific_resistance_fOhm_m2": 9.71, "conductance_per_fOhm_m2": 0.07721, "perfect_crystal's_ballistic_conductance_per_fOhm_m2": {"lower grain": 0.307, "upper grain": 0.31}, "percent_of_channels_reflected": {"lower grain": 74.9, "upper grain": 75.1}, "percent_that_must_reflect_for_want_of_a_channel_at_the_same_wavevector_of_this_cell": {"lower grain": 14.0, "upper grain": 15.0}, "change_in_the_resistance_on_every_other_k_point_percent": -4.0}, "PBEsol": {"specific_resistance_fOhm_m2": 8.8, "conductance_per_fOhm_m2": 0.08425, "perfect_crystal's_ballistic_conductance_per_fOhm_m2": 0.326, "percent_of_channels_reflected": 74.1, "percent_that_must_reflect_for_want_of_a_channel_at_the_same_wavevector_of_this_cell": 13.0, "change_in_the_resistance_on_every_other_k_point_percent": -1.1}, "LAK": {"specific_resistance_fOhm_m2": 11.7, "conductance_per_fOhm_m2": 0.06537, "perfect_crystal's_ballistic_conductance_per_fOhm_m2": 0.281, "percent_of_channels_reflected": 76.7, "percent_that_must_reflect_for_want_of_a_channel_at_the_same_wavevector_of_this_cell": 16.0, "change_in_the_resistance_on_every_other_k_point_percent": -5.0}, "PBEsol+SOC": {"specific_resistance_fOhm_m2": 9.67, "conductance_per_fOhm_m2": 0.07732, "perfect_crystal's_ballistic_conductance_per_fOhm_m2": {"lower grain": 0.305, "upper grain": 0.308}, "percent_of_channels_reflected": {"lower grain": 74.6, "upper grain": 74.9}, "percent_that_must_reflect_for_want_of_a_channel_at_the_same_wavevector_of_this_cell": {"lower grain": 11.0, "upper grain": 12.0}, "change_in_the_resistance_on_every_other_k_point_percent": -4.3}}, "its_range_across_methods_as_percent_of_their_mean": 29.5, "resistivity_that_one_such_boundary_across_a_line_every_10_nm_would_add_uOhm_cm": {"r²SCAN": 97.1, "PBEsol": 88.0, "LAK": 117, "PBEsol+SOC": 96.7}, "resistance_over_that_of_a_wall_that_scatters_every_electron_at_random": {"r²SCAN": 3.0, "PBEsol": 2.9, "LAK": 3.3, "PBEsol+SOC": 3.0}, "copper_by_the_same_methods": {"of": "the same boundary", "specific_resistance_fOhm_m2": {"r²SCAN": 0.196, "PBEsol": 0.195, "LAK": 0.202}, "this_one's_over_that": {"r²SCAN": 50, "PBEsol": 45, "LAK": 58}}, "another_form_of_this_boundary": {"about": "In r²SCAN, the next form, as the relaxation's mesh ranked them.", "energy_J_m2": 1.6, "specific_resistance_fOhm_m2": 8.91}, "the_boundary": {"about": "In r²SCAN, against the perfect crystal with as many atoms. An atom is disturbed if its dozen or so nearest neighbours lie, as a root mean square, over 0.26 Å from their places on either side, where one of the wrong element counts as missing.", "repeat's_area_A2": 134.4, "excess_volume_A3_per_A2": 0.53, "disturbed_atoms_per_nm2": 37.9, "thickness_of_their_layer_A": 6.0, "change_in_pairs_within_2.79_A_per_nm2": {"Al–Al": 5.2, "Al–Ir": -31.2, "Ir–Ir": 5.2}, "shortest_distances_A": {"Al–Al": {"here": 2.58, "in_the_bulk": 2.99}, "Al–Ir": {"here": 2.35, "in_the_bulk": 2.59}, "Ir–Ir": {"here": 2.68, "in_the_bulk": 2.99}}, "roomiest_hole's_distance_to_its_atoms_A": {"here": 2.19, "in_the_bulk": 1.67}}, "structure": {"repeat_in_the_plane_A": [[8.9808, 0.0, 0.0], [-2.9936, 14.968, 0.0]], "lower_crystal": {"fills_the_heights_below_A": -0.15, "vectors_A": [[-2.9936, 0.0, 0.0], [0.0, -14.968, 0.0], [0.0, -4.191, 0.5987]], "atoms_A": [["Ir", 4.49, 14.968, 0.0], ["Al", 2.994, 17.064, -0.299]]}, "atoms_between_A": [["Ir", 7.486, -0.001, -0.004], ["Ir", 4.49, 0.0, 0.0], ["Ir", 1.495, 0.001, 0.004], ["Al", 2.988, 12.885, 0.32], ["Al", -0.007, 12.883, 0.322], ["Al", 5.976, 12.885, 0.324], ["Ir", 4.482, 10.787, 0.594], ["Ir", 1.488, 10.778, 0.597], ["Ir", -1.507, 10.783, 0.604], ["Al", 5.987, 8.679, 0.889], ["Al", 2.992, 8.676, 0.891], ["Al", -0.009, 8.675, 0.892], ["Ir", 4.496, 6.588, 1.185], ["Ir", 7.488, 6.586, 1.19], ["Ir", 1.502, 6.576, 1.192], ["Al", 5.997, 4.485, 1.493], ["Al", 3.003, 4.481, 1.497], ["Al", 0.012, 4.485, 1.502], ["Ir", 4.493, 2.373, 1.764], ["Ir", 7.501, 2.378, 1.764], ["Ir", 1.503, 2.375, 1.788], ["Al", 5.988, 0.286, 2.121], ["Al", 2.987, 0.285, 2.126], ["Al", -0.002, 0.288, 2.134], ["Ir", 1.487, 13.169, 2.395], ["Ir", 4.479, 13.176, 2.41], ["Ir", -1.511, 13.176, 2.41], ["Al", 2.979, 11.078, 2.696], ["Al", -0.01, 11.073, 2.698], ["Al", 5.968, 11.079, 2.703], ["Ir", 1.489, 8.957, 2.954], ["Ir", 4.492, 8.977, 2.958], ["Ir", -1.505, 8.972, 2.972], ["Al", 3.018, 6.857, 3.315], ["Al", 5.984, 6.859, 3.317], ["Al", 0.008, 6.866, 3.326], ["Ir", 4.497, 4.766, 3.533], ["Ir", 7.505, 4.788, 3.54], ["Ir", 1.519, 4.766, 3.574], ["Al", 6.009, 2.671, 3.816], ["Al", 2.997, 2.666, 3.887], ["Al", 0.04, 2.678, 3.896], ["Ir", 4.485, 0.564, 4.179], ["Ir", 7.482, 0.586, 4.212], ["Ir", 1.485, 0.577, 4.236], ["Al", -0.031, 13.47, 4.563], ["Al", 5.938, 13.48, 4.598], ["Al", 2.988, 13.474, 4.604], ["Ir", 1.475, 11.362, 4.737], ["Ir", -1.529, 11.371, 4.754], ["Ir", 4.456, 11.372, 4.766], ["Al", 2.976, 9.231, 5.013], ["Al", -0.018, 9.251, 5.084], ["Al", 5.994, 9.229, 5.102], ["Ir", 4.511, 7.136, 5.336], ["Ir", 7.496, 7.161, 5.35], ["Ir", 1.517, 7.131, 5.353], ["Al", 0.057, 5.075, 5.72], ["Al", 5.987, 5.1, 5.754], ["Al", 3.048, 5.08, 5.757], ["Ir", 4.566, 2.985, 5.82], ["Ir", 7.501, 3.006, 5.829], ["Ir", 1.556, 2.922, 6.016], ["Al", 5.953, 0.81, 6.395], ["Al", 3.01, 0.856, 6.44], ["Al", -0.019, 0.871, 6.507], ["Ir", 1.425, 13.745, 6.605], ["Ir", -1.557, 13.763, 6.677], ["Ir", 4.487, 13.735, 6.762], ["Al", -0.061, 11.691, 6.849], ["Al", 5.922, 11.58, 6.858], ["Al", 2.926, 11.673, 6.943], ["Ir", 4.42, 9.388, 7.029], ["Ir", 1.529, 9.467, 7.044], ["Ir", -1.506, 9.478, 7.164], ["Al", 0.046, 7.403, 7.48], ["Ir", 7.5, 5.393, 7.723], ["Ir", 4.527, 5.436, 7.847], ["Ir", 1.597, 5.342, 7.86], ["Al", -0.091, 3.314, 7.865], ["Al", 3.38, 3.116, 7.952], ["Ir", 6.078, 2.568, 8.052], ["Al", 2.963, 7.543, 8.076], ["Al", 6.084, 7.46, 8.166], ["Al", -0.312, 14.139, 8.981], ["Al", 0.285, 10.292, 8.985], ["Ir", -1.754, 11.937, 8.994], ["Al", 5.659, 9.897, 9.04], ["Al", 4.567, 12.609, 9.128], ["Ir", 3.0, 10.507, 9.134], ["Ir", 2.122, 13.454, 9.259], ["Ir", -2.9, 14.72, 9.304], ["Al", 6.577, 0.532, 9.321], ["Ir", 3.994, 1.327, 9.665], ["Al", 1.511, 1.896, 9.771], ["Ir", 8.055, 2.625, 10.01], ["Al", 0.444, 4.809, 10.089], ["Al", 5.46, 3.485, 10.12], ["Ir", 2.982, 4.157, 10.131], ["Al", 4.506, 6.244, 10.268], ["Ir", 6.994, 5.5, 10.38], ["Ir", 2.025, 6.819, 10.501], ["Al", -0.445, 7.597, 10.632], ["Ir", 6.061, 8.2, 10.825], ["Al", 3.552, 8.836, 10.839], ["Al", -1.411, 10.297, 11.035], ["Ir", 1.062, 9.604, 11.107], ["Ir", 5.069, 11.014, 11.17], ["Al", 2.54, 11.754, 11.177], ["Al", -2.397, 13.105, 11.245], ["Ir", 0.086, 12.428, 11.289], ["Ir", 4.073, 13.809, 11.464], ["Al", 1.567, 14.528, 11.465], ["Ir", 2.049, 0.215, 11.624], ["Al", 8.551, 0.891, 11.681], ["Ir", 6.033, 1.63, 11.907], ["Al", 3.532, 2.349, 11.919], ["Ir", 1.058, 3.058, 12.105], ["Al", 7.519, 3.757, 12.175], ["Ir", 5.006, 4.468, 12.363], ["Al", 2.512, 5.167, 12.398], ["Ir", 0.033, 5.831, 12.554], ["Al", 6.536, 6.527, 12.651], ["Ir", 4.034, 7.216, 12.78], ["Al", 1.561, 7.887, 12.823], ["Ir", -0.938, 8.622, 13.008], ["Al", 5.553, 9.317, 13.039], ["Ir", 3.086, 10.027, 13.169], ["Al", 0.565, 10.749, 13.217], ["Ir", -1.932, 11.426, 13.313], ["Al", 4.556, 12.134, 13.381], ["Ir", 2.067, 12.826, 13.493], ["Al", -0.432, 13.507, 13.52], ["Ir", 6.056, 14.209, 13.652], ["Al", 3.557, 14.912, 13.736], ["Ir", 4.033, 0.629, 13.855], ["Al", 1.557, 1.331, 13.913], ["Ir", 8.049, 2.034, 14.072], ["Al", 5.54, 2.726, 14.154], ["Ir", 3.046, 3.433, 14.296], ["Al", 0.555, 4.128, 14.381], ["Ir", 7.034, 4.826, 14.524], ["Al", 4.536, 5.532, 14.634], ["Ir", 2.045, 6.228, 14.741], ["Al", -0.441, 6.925, 14.826], ["Ir", 6.044, 7.626, 14.954], ["Al", 3.553, 8.331, 15.029], ["Ir", 1.071, 9.026, 15.144], ["Al", -1.43, 9.729, 15.224], ["Ir", 5.067, 10.427, 15.336], ["Al", 2.565, 11.118, 15.401], ["Ir", 0.065, 11.82, 15.499], ["Al", -2.43, 12.518, 15.574], ["Ir", 4.051, 13.214, 15.674], ["Al", 1.553, 13.914, 15.761], ["Ir", -0.943, 14.603, 15.852], ["Al", 8.548, 0.334, 15.94], ["Ir", 6.047, 1.034, 16.052], ["Al", 3.555, 1.726, 16.147], ["Ir", 1.066, 2.427, 16.26], ["Al", 7.552, 3.127, 16.363], ["Ir", 5.054, 3.827, 16.485], ["Al", 2.559, 4.529, 16.591]], "upper_crystal": {"fills_the_heights_above_A": 16.641, "vectors_A": [[-8.9808, 0.0, 0.0], [2.9936, -14.968, 0.0], [3.9915, 1.397, 0.1996]], "atoms_A": [["Ir", 5.053, 3.831, 16.491], ["Al", 2.559, 4.529, 16.591]]}}, "notes_on_the_results": {"doubts": ["In r²SCAN another form, within 0.01 J/m² of this one, resists 8% less.", "In r²SCAN, PBEsol, LAK and PBEsol+SOC: a crystal's potential in the slab strays from its bulk's by over 0.15 eV somewhere, so the slab may be too short."]}, "run_times": ["r²SCAN relaxation of the bulk, in our DFT code (2 atoms): 7 s on 16 vCPUs (AMD EPYC).", "search for the boundary's low forms, on the learned potentials NEP89, PET-MAD-XS and PET-MAD, 5 runs: 7,587 to 7,662 s each on 32 vCPUs (AMD EPYC, Intel Xeon).", "anneals by molecular dynamics, and relaxations with a learned potential, and not DFT, 3 runs (316 to 322 atoms): 664 to 717 s each on one shared H100.", "r²SCAN relaxation of a form of the boundary, in our DFT code, 3 runs (318 to 322 atoms): 19 to 26 s each on one H100.", "r²SCAN single points of the grains' perfect crystals, in our DFT code (2 atoms): 7 s on one H200.", "r²SCAN relaxation of a form of the boundary, in our DFT code, 13 runs (298 to 324 atoms): 16 to 54 s each on one H200.", "r²SCAN single point of the bicrystal, in our DFT code, 2 runs (322 atoms): 141 to 145 s each on one H200.", "r²SCAN single points of the grains' perfect crystals, in our DFT code (2 atoms): 16 s on one H100.", "PBEsol relaxation of the bulk, in our DFT code (2 atoms): 7 s on one H200.", "PBEsol single point of the bicrystal, in our DFT code (322 atoms): 58 s on one H200.", "PBEsol single points of the grains' perfect crystals, in our DFT code (2 atoms): 11 s on one H200.", "RPBE relaxation of the bulk, in our DFT code (2 atoms): 13 s on one H200.", "RPBE single point of the bicrystal, in our DFT code (322 atoms): 66 s on one H200.", "RPBE single points of the grains' perfect crystals, in our DFT code (2 atoms): 16 s on one H200.", "r²SCAN transmission in our DFT code, 2 runs (463 atoms): 377 to 390 s each on one H200.", "PBEsol transmission in our DFT code (463 atoms): 260 s on one H200.", "LAK transmission in our DFT code (463 atoms): 395 s on one H200.", "PBEsol+SOC transmission in our DFT code (463 atoms): 1,868 s on one H200."]}